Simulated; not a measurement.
{"series": "On MnCl₂(10-14), one Mn atom takes one HCOO after another", "what_changes": "their number", "about": "These values are gathered from the members' own records, and the series may have further members that aren't given here. A pair of members is compared in the methods that have both. The methods disagree on it if two put it in opposite orders, each by more than any stated margin, and it's otherwise too close to tell if one is within that margin. Signs are counted likewise. A percentage is null where the mean size is within the margin. Agreement between methods doesn't show that they're right.", "quantities": [{"quantity": "the energy to take up the last ligand from its acid, in eV", "methods_and_checks": ["A model of a step in thermal atomic layer etching. Materials and reagents are varied systematically, so this pair needn't be a known or workable etch. Each value is the energy of its equation's right side less the left, so a large positive one is a very unfavourable step. What isn't in square brackets is a gas. Each gas is the one written molecule, though some would condense or form dimers, as those of Al and Ga do strongly. Plane-wave PAW DFT, with no zero-point terms. Learned potentials proposed the structures, r²SCAN+rVV10 converged them, and any other method is a single point on those. RPBE has no dispersion term, so can put a state that dispersion binds, as it does a large adsorbed molecule, far too high. This sort missed our check against the temperatures at which chlorosilanes and TiCl₄ begin to etch fluoride powders, which tests only an order. Over 17 cases, the energy of an atom's whole removal from one flat face in r²SCAN+rVV10 put 28 of 38 like pairs (74%) in the measured order, where the mark was 75% and chance gives 50%. Those cases rest on seven slabs, and no other ligand or sort of surface was tested. With two or more ligands on the atom, one search alone can miss a far lower form. "], "members": [{"member": "1", "note": "[surface] + HCOOH → [Mn with 1 HCOO] + HCl.", "r²SCAN+rVV10": 0.12, "HSE06-D3(BJ)": 0.25, "rev-vdW-DF2": 0.18, "RPBE": 0.45, "ωB97M-V": 0.14}, {"member": "2", "note": "[Mn with 1 HCOO] + HCOOH → [Mn with 2 HCOO] + HCl.", "r²SCAN+rVV10": 0.11, "HSE06-D3(BJ)": 0.23, "rev-vdW-DF2": 0.17, "RPBE": 0.46, "ωB97M-V": 0.11}], "agreement": {"margin": 0.03, "all methods but RPBE": {"on_each_member's_sign": {"agree": 2, "disagree": 0}, "on_each_pair's_order": {"agree": 0, "disagree": 0, "too_close_to_tell": 1}}, "all methods": {"on_each_member's_sign": {"agree": 2, "disagree": 0}, "on_each_pair's_order": {"agree": 0, "disagree": 0, "too_close_to_tell": 1}}, "HSE06-D3(BJ) against r²SCAN+rVV10": {"on_each_member's_sign": {"agree": 2, "disagree": 0}, "on_each_pair's_order": {"agree": 0, "disagree": 0, "too_close_to_tell": 1}, "mean_difference": 0.125, "mean_absolute_difference_as_percent_of_the_mean_size": 108.7, "mean_absolute_difference_in_changes_between_members_as_percent_of_their_mean_size": null}, "rev-vdW-DF2 against r²SCAN+rVV10": {"on_each_member's_sign": {"agree": 2, "disagree": 0}, "on_each_pair's_order": {"agree": 0, "disagree": 0, "too_close_to_tell": 1}, "mean_difference": 0.06, "mean_absolute_difference_as_percent_of_the_mean_size": 52.2, "mean_absolute_difference_in_changes_between_members_as_percent_of_their_mean_size": null}, "ωB97M-V against r²SCAN+rVV10": {"on_each_member's_sign": {"agree": 2, "disagree": 0}, "on_each_pair's_order": {"agree": 0, "disagree": 0, "too_close_to_tell": 1}, "mean_difference": 0.01, "mean_absolute_difference_as_percent_of_the_mean_size": 8.7, "mean_absolute_difference_in_changes_between_members_as_percent_of_their_mean_size": null}, "RPBE against r²SCAN+rVV10": {"on_each_member's_sign": {"agree": 2, "disagree": 0}, "on_each_pair's_order": {"agree": 0, "disagree": 0, "too_close_to_tell": 1}, "mean_difference": 0.34, "mean_absolute_difference_as_percent_of_the_mean_size": 295.7, "mean_absolute_difference_in_changes_between_members_as_percent_of_their_mean_size": null}}}, {"quantity": "the energy for the atom to leave with its ligands, in eV", "methods_and_checks": ["A model of a step in thermal atomic layer etching. Materials and reagents are varied systematically, so this pair needn't be a known or workable etch. Each value is the energy of its equation's right side less the left, so a large positive one is a very unfavourable step. What isn't in square brackets is a gas. Each gas is the one written molecule, though some would condense or form dimers, as those of Al and Ga do strongly. Plane-wave PAW DFT, with no zero-point terms. Learned potentials proposed the structures, r²SCAN+rVV10 converged them, and any other method is a single point on those. RPBE has no dispersion term, so can put a state that dispersion binds, as it does a large adsorbed molecule, far too high. This sort missed our check against the temperatures at which chlorosilanes and TiCl₄ begin to etch fluoride powders, which tests only an order. Over 17 cases, the energy of an atom's whole removal from one flat face in r²SCAN+rVV10 put 28 of 38 like pairs (74%) in the measured order, where the mark was 75% and chance gives 50%. Those cases rest on seven slabs, and no other ligand or sort of surface was tested. With two or more ligands on the atom, one search alone can miss a far lower form. "], "members": [{"member": "1", "note": "[Mn with 1 HCOO] → [vacancy] + MnCl(HCOO).", "r²SCAN+rVV10": 2.9, "HSE06-D3(BJ)": 3.0, "rev-vdW-DF2": 2.38, "RPBE": 0.96, "ωB97M-V": 3.11}, {"member": "2", "note": "[Mn with 2 HCOO] → [vacancy] + Mn(HCOO)₂.", "r²SCAN+rVV10": 2.95, "HSE06-D3(BJ)": 2.98, "rev-vdW-DF2": 2.4, "RPBE": 0.79, "ωB97M-V": 3.13}], "agreement": {"margin": 0.03, "all methods but RPBE": {"on_each_member's_sign": {"agree": 2, "disagree": 0}, "on_each_pair's_order": {"agree": 0, "disagree": 0, "too_close_to_tell": 1}}, "all methods": {"on_each_member's_sign": {"agree": 2, "disagree": 0}, "on_each_pair's_order": {"agree": 0, "disagree": 1}}, "HSE06-D3(BJ) against r²SCAN+rVV10": {"on_each_member's_sign": {"agree": 2, "disagree": 0}, "on_each_pair's_order": {"agree": 0, "disagree": 0, "too_close_to_tell": 1}, "mean_difference": 0.065, "mean_absolute_difference_as_percent_of_the_mean_size": 2.2, "mean_absolute_difference_in_changes_between_members_as_percent_of_their_mean_size": 140.0}, "rev-vdW-DF2 against r²SCAN+rVV10": {"on_each_member's_sign": {"agree": 2, "disagree": 0}, "on_each_pair's_order": {"agree": 0, "disagree": 0, "too_close_to_tell": 1}, "mean_difference": -0.535, "mean_absolute_difference_as_percent_of_the_mean_size": 18.3, "mean_absolute_difference_in_changes_between_members_as_percent_of_their_mean_size": 60.0}, "ωB97M-V against r²SCAN+rVV10": {"on_each_member's_sign": {"agree": 2, "disagree": 0}, "on_each_pair's_order": {"agree": 0, "disagree": 0, "too_close_to_tell": 1}, "mean_difference": 0.195, "mean_absolute_difference_as_percent_of_the_mean_size": 6.7, "mean_absolute_difference_in_changes_between_members_as_percent_of_their_mean_size": 60.0}, "RPBE against r²SCAN+rVV10": {"on_each_member's_sign": {"agree": 2, "disagree": 0}, "on_each_pair's_order": {"agree": 0, "disagree": 1}, "mean_difference": -2.05, "mean_absolute_difference_as_percent_of_the_mean_size": 70.1, "mean_absolute_difference_in_changes_between_members_as_percent_of_their_mean_size": 440.0}}}, {"quantity": "the energy of the whole removal from this site, in eV", "methods_and_checks": ["A model of a step in thermal atomic layer etching. Materials and reagents are varied systematically, so this pair needn't be a known or workable etch. Each value is the energy of its equation's right side less the left, so a large positive one is a very unfavourable step. What isn't in square brackets is a gas. Each gas is the one written molecule, though some would condense or form dimers, as those of Al and Ga do strongly. Plane-wave PAW DFT, with no zero-point terms. Learned potentials proposed the structures, r²SCAN+rVV10 converged them, and any other method is a single point on those. RPBE has no dispersion term, so can put a state that dispersion binds, as it does a large adsorbed molecule, far too high. This sort missed our check against the temperatures at which chlorosilanes and TiCl₄ begin to etch fluoride powders, which tests only an order. Over 17 cases, the energy of an atom's whole removal from one flat face in r²SCAN+rVV10 put 28 of 38 like pairs (74%) in the measured order, where the mark was 75% and chance gives 50%. Those cases rest on seven slabs, and no other ligand or sort of surface was tested. With two or more ligands on the atom, one search alone can miss a far lower form. "], "members": [{"member": "1", "note": "[surface] + HCOOH → [vacancy] + MnCl(HCOO) + HCl.", "r²SCAN+rVV10": 3.02, "HSE06-D3(BJ)": 3.25, "rev-vdW-DF2": 2.56, "RPBE": 1.41, "ωB97M-V": 3.25}, {"member": "2", "note": "[surface] + 2 HCOOH → [vacancy] + Mn(HCOO)₂ + 2 HCl.", "r²SCAN+rVV10": 3.17, "HSE06-D3(BJ)": 3.46, "rev-vdW-DF2": 2.74, "RPBE": 1.7, "ωB97M-V": 3.38}], "agreement": {"margin": 0.03, "all methods but RPBE": {"on_each_member's_sign": {"agree": 2, "disagree": 0}, "on_each_pair's_order": {"agree": 1, "disagree": 0}}, "all methods": {"on_each_member's_sign": {"agree": 2, "disagree": 0}, "on_each_pair's_order": {"agree": 1, "disagree": 0}}, "HSE06-D3(BJ) against r²SCAN+rVV10": {"on_each_member's_sign": {"agree": 2, "disagree": 0}, "on_each_pair's_order": {"agree": 1, "disagree": 0}, "mean_difference": 0.26, "mean_absolute_difference_as_percent_of_the_mean_size": 8.4, "mean_absolute_difference_in_changes_between_members_as_percent_of_their_mean_size": 40.0}, "rev-vdW-DF2 against r²SCAN+rVV10": {"on_each_member's_sign": {"agree": 2, "disagree": 0}, "on_each_pair's_order": {"agree": 1, "disagree": 0}, "mean_difference": -0.445, "mean_absolute_difference_as_percent_of_the_mean_size": 14.4, "mean_absolute_difference_in_changes_between_members_as_percent_of_their_mean_size": 20.0}, "ωB97M-V against r²SCAN+rVV10": {"on_each_member's_sign": {"agree": 2, "disagree": 0}, "on_each_pair's_order": {"agree": 1, "disagree": 0}, "mean_difference": 0.22, "mean_absolute_difference_as_percent_of_the_mean_size": 7.1, "mean_absolute_difference_in_changes_between_members_as_percent_of_their_mean_size": 13.3}, "RPBE against r²SCAN+rVV10": {"on_each_member's_sign": {"agree": 2, "disagree": 0}, "on_each_pair's_order": {"agree": 1, "disagree": 0}, "mean_difference": -1.54, "mean_absolute_difference_as_percent_of_the_mean_size": 49.8, "mean_absolute_difference_in_changes_between_members_as_percent_of_their_mean_size": 93.3}}}, {"quantity": "the energy of the whole removal from the bulk crystal, in eV", "methods_and_checks": ["A model of a step in thermal atomic layer etching. Materials and reagents are varied systematically, so this pair needn't be a known or workable etch. Each value is the energy of its equation's right side less the left, so a large positive one is a very unfavourable step. What isn't in square brackets is a gas. Each gas is the one written molecule, though some would condense or form dimers, as those of Al and Ga do strongly. Plane-wave PAW DFT, with no zero-point terms. Learned potentials proposed the structures, r²SCAN+rVV10 converged them, and any other method is a single point on those. RPBE has no dispersion term, so can put a state that dispersion binds, as it does a large adsorbed molecule, far too high. This sort missed our check against the temperatures at which chlorosilanes and TiCl₄ begin to etch fluoride powders, which tests only an order. Over 17 cases, the energy of an atom's whole removal from one flat face in r²SCAN+rVV10 put 28 of 38 like pairs (74%) in the measured order, where the mark was 75% and chance gives 50%. Those cases rest on seven slabs, and no other ligand or sort of surface was tested. With two or more ligands on the atom, one search alone can miss a far lower form. "], "members": [{"member": "1", "note": "[Mn's share of the crystal] + HCOOH → MnCl(HCOO) + HCl.", "r²SCAN+rVV10": 2.5, "HSE06-D3(BJ)": 2.65, "rev-vdW-DF2": 2.15, "RPBE": 1.2, "ωB97M-V": 2.63}, {"member": "2", "note": "[Mn's share of the crystal] + 2 HCOOH → Mn(HCOO)₂ + 2 HCl.", "r²SCAN+rVV10": 2.66, "HSE06-D3(BJ)": 2.86, "rev-vdW-DF2": 2.33, "RPBE": 1.49, "ωB97M-V": 2.76}], "agreement": {"margin": 0.03, "all methods but RPBE": {"on_each_member's_sign": {"agree": 2, "disagree": 0}, "on_each_pair's_order": {"agree": 1, "disagree": 0}}, "all methods": {"on_each_member's_sign": {"agree": 2, "disagree": 0}, "on_each_pair's_order": {"agree": 1, "disagree": 0}}, "HSE06-D3(BJ) against r²SCAN+rVV10": {"on_each_member's_sign": {"agree": 2, "disagree": 0}, "on_each_pair's_order": {"agree": 1, "disagree": 0}, "mean_difference": 0.175, "mean_absolute_difference_as_percent_of_the_mean_size": 6.8, "mean_absolute_difference_in_changes_between_members_as_percent_of_their_mean_size": 31.2}, "rev-vdW-DF2 against r²SCAN+rVV10": {"on_each_member's_sign": {"agree": 2, "disagree": 0}, "on_each_pair's_order": {"agree": 1, "disagree": 0}, "mean_difference": -0.34, "mean_absolute_difference_as_percent_of_the_mean_size": 13.2, "mean_absolute_difference_in_changes_between_members_as_percent_of_their_mean_size": 12.5}, "ωB97M-V against r²SCAN+rVV10": {"on_each_member's_sign": {"agree": 2, "disagree": 0}, "on_each_pair's_order": {"agree": 1, "disagree": 0}, "mean_difference": 0.115, "mean_absolute_difference_as_percent_of_the_mean_size": 4.5, "mean_absolute_difference_in_changes_between_members_as_percent_of_their_mean_size": 18.8}, "RPBE against r²SCAN+rVV10": {"on_each_member's_sign": {"agree": 2, "disagree": 0}, "on_each_pair's_order": {"agree": 1, "disagree": 0}, "mean_difference": -1.24, "mean_absolute_difference_as_percent_of_the_mean_size": 47.9, "mean_absolute_difference_in_changes_between_members_as_percent_of_their_mean_size": 81.2}}}]}